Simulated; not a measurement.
{"what": "the Zr 3d, Hf 4f and O 1s XPS lines at a defect", "defect": "a vacancy of O", "place": "5.9 Å into the orthorhombic Hf₀.₅Zr₀.₅O₂ from interface 1, orthorhombic Hf₀.₅Zr₀.₅O₂(100) under amorphous SiO₂", "stack": "orthorhombic Hf₀.₅Zr₀.₅O₂(100) on amorphous SiO₂", "series": ["XPS lines: the O vacancy in a stack of orthorhombic Hf₀.₅Zr₀.₅O₂(100) on amorphous SiO₂, by its depth at interface 1, orthorhombic Hf₀.₅Zr₀.₅O₂(100) under amorphous SiO₂"], "model": "The clean cell has 261 atoms and is 11.3 × 11.3 Å in the plane. It repeats 13 Å of orthorhombic Hf₀.₅Zr₀.₅O₂ and 13 Å of amorphous SiO₂, with no vacuum. The periodic stack has 13 Å of orthorhombic Hf₀.₅Zr₀.₅O₂(100), at its own lattice, and 13 Å of amorphous SiO₂, with two abrupt interfaces and no hydrogen. The crystal's longest axis is normal to the interfaces, so it is polarised along them, and not across them. The glass was melted and quenched between the crystal's faces, with springs to keep the crystal whole, on the learned potential NEP89, and then annealed on the learned potential PET-MAD, while a restraint kept the layers from polarising along the normal. This one was chosen from 8 that r²SCAN relaxed, by their energies, gaps, built-in fields and odd coordinations. It was made with Hf, of which Zr then replaced half, in an ordered pattern. r²SCAN aged it by keeping whichever of 252 local disturbances lowered it, and relaxed its atoms and its period. It is one model of many possible local structures.", "method": "XPS binding energies by ΔSCF in VASP 6.6.1, with plane waves to 420 eV and PAW potentials, in the screened hybrid HSE06, the meta-GGA r²SCAN and the GGA PBEsol, each self-consistent. A binding energy is the total energy with one core electron taken from one atom, less the ground state's, with the atoms held. The valence electrons relax about the hole. The hole is spherical and has no spin, and the other core electrons are frozen, so there are no multiplets, spin–orbit splittings, satellites or widths. The structures were relaxed beforehand in our DFT code's HSE06. The runs have the one k-point (¼, ¼, ¼). The electron leaves the cell, and the hole's periodic images are removed by this study's own solution of Komsa and Pasquarello's model, with the layers' calculated optical permittivities. That leaves a lone hole at its nearest interface, with the thick layer on each side going on for ever, and with any layer of under 8.5 Å between them as it is. No layer has free carriers. The defect has the lowest form that a search found near its site, from starts that were built by rule or proposed by learned potentials. It's named as it was built, and its bonds show what it became. Only a few of the added and near atoms have a hole. Most near ones were picked for a bond to an added atom or for the largest change of their potential in our DFT code, so they aren't typical. Each charge has the spin that a search for lower electronic states found in our DFT code, and keeps it with the hole. Of the charges that stayed at the defect, those given are up to three that HSE06 has lowest as the Fermi level crosses the gap of orthorhombic Hf₀.₅Zr₀.₅O₂, with the one at its top, and the neutral one of a bare O vacancy. None under −4 was tried, and those over +4 only for some impurities and added protons. The defect's own images are removed by that model too, with static permittivities, and its cell is lined up with the clean stack at the far atoms. The PAW files are Hf_sv_GW, O, Si_GW and Zr_sv. VASP's warning from BRMIX comes once, as a charged cell's run starts from neutral atoms' densities, and is harmless there. Where mixing didn't settle, a run went on by direct minimisation, and any error from FEXCP is that first try's.", "known_errors": "Against measurements, this study's HSE06 values (r²SCAN's at metals) were off on average by 0.32 eV (28.4%) in 55 shifts of atoms at interfaces or defects (with the right sign in 50 of the 51 of 0.3 eV or more), 0.33 eV (12.1%) in 16 shifts between layers (with the right sign in 16 of the 16 of 0.3 eV or more) and 0.42 eV (42% of a typical shift of 1 eV) in 38 lines counted from another element's or from a metal's Fermi level. Our marks are 25% with nine right signs in ten for each of the first two groups, and 0.5 eV for the third. By those, the first misses. Without GeO₂'s values, whose miss led us to change Ge's PAW file, the first group was 0.29 eV (26.6%) off, and the first misses. 49 more measured values have no calculated one. A measured peak's assignment to a bonding is itself often inferred, and some were measured on another shell, as Ga's and Ge's 3d. Of the shifts in the first two groups, O's 12 were 0.50 eV (32.1%) off. As a test of the frozen core, HSE06's shifts between gas molecules were set against all-electron ΔSCF in PySCF: Zr 3d was, in one shift, 0.09 eV (4%) too large; Hf 4f was, on average over 3 shifts, 0.29 eV (21%) too large; O 1s was, on average over 15 shifts, 0.02 eV (1%) off. In r²SCAN, a cell of twice the area moved six shifts in three clean stacks by up to 0.04 eV (4% of a shift of 1 eV), and a 4 × 4 mesh of k-points by up to 0.01. A shift between two layers includes this model's interface dipole. Its error can only be judged from the band offsets, which have the functional's own error too. Over this study's defects the size checks average 0.02, 0.03 and 0.07 eV at charges 0, ±1 and ±2 (about 9, 3 and 6% of the initial-state changes), though far-reaching forms have none. At ±3 and ±4, where few have one, the correction for the defect's images averages 0.4 eV (25%). No higher charge has one, so those are the least sure. ", "conventions": "A shift is positive where the binding energy is higher, and counts from a layer's mean line in the clean stack: Zr 3d, Hf 4f and O 1s from that of the orthorhombic Hf₀.₅Zr₀.₅O₂. A mean line is that of the layer's regular inner atoms, with their mean initial state and the mean screening of up to three of them. A shift's initial-state part is that of the core's Kohn–Sham level in the ground state, and its final-state part is the rest, which comes from how the hole is screened. Each binding energy is calculated as a difference from the same line in a gas, and put on an absolute scale by the measured O 1s at 539.9 eV in H₂O (as given in Huang, J. Chem. Theory Comput., 20, 7990, 2024). A shift uses no measured value. The valence edge of orthorhombic Hf₀.₅Zr₀.₅O₂ is its bulk's, at the layer's middle in the clean stack, in each functional's own bands, and a crystal's includes spin–orbit coupling. Its distance from this cell's last filled level is our DFT code's, with r²SCAN's for PBEsol. A measurement from the Fermi level is higher by that level's height over the edge. An IAO charge is an atom's charge in our DFT code's intrinsic atomic orbitals, in HSE06, without the hole. Atoms keep their numbers in the clean stack. A depth counts from the plane that divides two layers, which an interface's own atoms can lie on either side of. Interface 1 is orthorhombic Hf₀.₅Zr₀.₅O₂(100) under amorphous SiO₂. Interface 2 is orthorhombic Hf₀.₅Zr₀.₅O₂(100) over amorphous SiO₂. Added atoms follow the last. A change is an atom's binding energy with the defect, less its own in the clean stack. Places in Å count from the defect's centre, with z across the layers. A size check is what a cell of twice the area, relaxed again, would add to a line's initial-state part, going by the potential at that atom in our DFT code's HSE06. The values don't include it.", "mean_lines_of_the_clean_stack": [{"line": "Hf 4f", "layer": "orthorhombic Hf₀.₅Zr₀.₅O₂", "inner_atoms": 15, "of_which_a_hole_counts_in_the_mean": 3, "shift_eV": "the zero", "Hf 4f binding energy from the valence edge of orthorhombic Hf₀.₅Zr₀.₅O₂, less that of gaseous HfF₄ from the vacuum, eV": {"HSE06": -11.66, "r²SCAN": -10.88, "PBEsol": -10.62}, "standard_deviation_of_their_initial_state_shifts_in_PBEsol_eV": 0.1, "slope_of_the_layer's_initial_state_shifts_along_z_in_PBEsol_eV_per_nm": 0.14, "part of the line that is screening by the other layers, in the continuum model, eV": 0.06}, {"line": "Zr 3d", "layer": "orthorhombic Hf₀.₅Zr₀.₅O₂", "inner_atoms": 15, "of_which_a_hole_counts_in_the_mean": 3, "shift_eV": "the zero", "Zr 3d binding energy from the valence edge of orthorhombic Hf₀.₅Zr₀.₅O₂, less that of gaseous ZrF₄ from the vacuum, eV": {"HSE06": -11.93, "r²SCAN": -11.14, "PBEsol": -10.85}, "standard_deviation_of_their_initial_state_shifts_in_PBEsol_eV": 0.07, "slope_of_the_layer's_initial_state_shifts_along_z_in_PBEsol_eV_per_nm": 0.14, "part of the line that is screening by the other layers, in the continuum model, eV": 0.05}, {"line": "O 1s", "layer": "orthorhombic Hf₀.₅Zr₀.₅O₂", "inner_atoms": 46, "of_which_a_hole_counts_in_the_mean": 3, "shift_eV": "the zero", "O 1s binding energy from the valence edge of orthorhombic Hf₀.₅Zr₀.₅O₂, eV": {"HSE06": 527.29, "r²SCAN": 527.99, "PBEsol": 528.4}, "standard_deviation_of_their_initial_state_shifts_in_PBEsol_eV": 0.2, "slope_of_the_layer's_initial_state_shifts_along_z_in_PBEsol_eV_per_nm": 0.14, "part of the line that is screening by the other layers, in the continuum model, eV": 0.05}, {"line": "O 1s", "layer": "amorphous SiO₂", "inner_atoms": 40, "of_which_a_hole_counts_in_the_mean": 3, "shift_eV": {"HSE06": 1.84, "r²SCAN": 1.93, "PBEsol": 1.84}, "O 1s binding energy from the valence edge of orthorhombic Hf₀.₅Zr₀.₅O₂, eV": {"HSE06": 529.13, "r²SCAN": 529.92, "PBEsol": 530.24}, "standard_deviation_of_their_initial_state_shifts_in_PBEsol_eV": 0.16, "slope_of_the_layer's_initial_state_shifts_along_z_in_PBEsol_eV_per_nm": -0.28, "part of the line that is screening by the other layers, in the continuum model, eV": -0.11}], "the_same_atoms_in_the_clean_stack": [{"atom": "Zr32", "place": "4.1 Å into the orthorhombic Hf₀.₅Zr₀.₅O₂ from interface 1", "bonds_angstrom": {"O94": 2.015, "O57": 2.131, "O107": 2.157, "O90": 2.166, "O77": 2.173, "O120": 2.228, "O66": 2.254}, "iao_charge": 1.62, "Zr 3d shift, eV": {"HSE06": 0.06, "r²SCAN": 0.06, "PBEsol": 0.05}, "parts_of_PBEsol's_shift_eV": {"initial_state": 0.04, "final_state": 0.01}}, {"atom": "Hf27", "place": "6.4 Å into the orthorhombic Hf₀.₅Zr₀.₅O₂ from interface 1", "bonds_angstrom": {"O54": 2.032, "O67": 2.126, "O57": 2.131, "O69": 2.139, "O81": 2.162, "O78": 2.215, "O77": 2.232}, "iao_charge": 1.54, "Hf 4f shift, eV": {"HSE06": 0.04, "r²SCAN": 0.04, "PBEsol": 0.04}, "parts_of_PBEsol's_shift_eV": {"initial_state": 0.05, "final_state": -0.01}}, {"atom": "O77", "place": "5.1 Å into the orthorhombic Hf₀.₅Zr₀.₅O₂ from interface 1", "bonds_angstrom": {"Hf36": 2.095, "Zr32": 2.173, "Hf27": 2.232, "Zr21": 2.258}, "iao_charge": -0.79, "O 1s shift, eV": {"HSE06": 0.24, "r²SCAN": 0.21, "PBEsol": 0.22}, "parts_of_PBEsol's_shift_eV": {"initial_state": 0.2, "final_state": 0.02}}], "with_the_defect": [{"charge": "+2", "net_spin_moment_mu_B": 0, "Fermi levels at which our DFT code's HSE06 has it lowest of the charges that stayed at the defect, in eV over the valence edge of orthorhombic Hf₀.₅Zr₀.₅O₂ where that layer comes nearest, in a gap of 5.57 eV": [0.0, 3.63], "place": "5.9 Å into the orthorhombic Hf₀.₅Zr₀.₅O₂ from interface 1", "atoms_with_a_hole": [{"atom": "Zr32", "which": "2.4 Å from the defect's centre", "place": "3.8 Å into the orthorhombic Hf₀.₅Zr₀.₅O₂ from interface 1", "bonds_angstrom": {"O94": 1.973, "O107": 2.024, "O77": 2.11, "O90": 2.112, "O120": 2.179, "O66": 2.226}, "iao_charge": 1.58, "Zr 3d shift, eV": {"HSE06": 0.31, "r²SCAN": 0.27, "PBEsol": 0.23}, "parts_of_PBEsol's_shift_eV": {"initial_state": 0.2, "final_state": 0.03}, "change_eV": {"HSE06": 0.25, "r²SCAN": 0.21, "PBEsol": 0.18}, "parts_of_PBEsol's_change_eV": {"initial_state": 0.16, "final_state": 0.02}, "size_check_eV": 0.04}, {"atom": "Hf27", "which": "2.3 Å from the defect's centre", "place": "6.5 Å into the orthorhombic Hf₀.₅Zr₀.₅O₂ from interface 1", "bonds_angstrom": {"O54": 2.015, "O67": 2.049, "O78": 2.072, "O69": 2.11, "O81": 2.147, "O77": 2.163}, "iao_charge": 1.53, "Hf 4f shift, eV": {"HSE06": 0.36, "r²SCAN": 0.32, "PBEsol": 0.29}, "parts_of_PBEsol's_shift_eV": {"initial_state": 0.32, "final_state": -0.03}, "change_eV": {"HSE06": 0.32, "r²SCAN": 0.28, "PBEsol": 0.25}, "parts_of_PBEsol's_change_eV": {"initial_state": 0.27, "final_state": -0.02}, "size_check_eV": 0.04}, {"atom": "O77", "which": "2.2 Å from the defect's centre", "place": "5.1 Å into the orthorhombic Hf₀.₅Zr₀.₅O₂ from interface 1", "bonds_angstrom": {"Zr32": 2.11, "Hf27": 2.163, "Hf36": 2.27, "Zr21": 2.412}, "iao_charge": -0.82, "O 1s shift, eV": {"HSE06": 0.82, "r²SCAN": 0.77, "PBEsol": 0.7}, "parts_of_PBEsol's_shift_eV": {"initial_state": 0.79, "final_state": -0.09}, "change_eV": {"HSE06": 0.59, "r²SCAN": 0.56, "PBEsol": 0.48}, "parts_of_PBEsol's_change_eV": {"initial_state": 0.59, "final_state": -0.11}, "size_check_eV": 0.03}], "near_atoms_angstrom": {"O77": [1.99, -0.41, 0.71], "Zr23": [-2.09, 0.12, -0.92], "Hf27": [1.84, 1.3, -0.61], "Zr32": [0.51, -1.17, 2.01], "O86": [-0.5, 0.32, -2.32], "O94": [-0.66, 0.36, 2.41], "O73": [-2.09, 1.67, 0.64], "O90": [-1.19, -2.16, 1.24], "O69": [2.06, -0.39, -1.86], "O81": [1.1, 2.33, 1.12], "O52": [-1.76, -1.94, -1.39], "O54": [0.57, 2.62, -1.45], "O66": [1.19, -2.81, 0.66], "Hf38": [-0.69, 2.47, 2.13], "O74": [0.85, -2.66, -2.01], "Hf28": [-0.59, -3.37, -0.43], "O70": [-3.35, -0.6, 0.58]}, "PBEsol's initial-state changes of the near atoms' lines, with no hole, eV": {"O77 1s": 0.59, "Zr23 3d": 0.37, "Hf27 4f": 0.27, "Zr32 3d": 0.16, "O86 1s": 0.56, "O94 1s": 0.39, "O73 1s": 0.32, "O90 1s": 0.42, "O69 1s": 0.31, "O81 1s": 0.19, "O52 1s": 0.27, "O54 1s": 0.22, "O66 1s": 0.28, "Hf38 4f": 0.19, "O74 1s": 0.28, "Hf28 4f": 0.28, "O70 1s": 0.27}}, {"charge": "0", "net_spin_moment_mu_B": 0, "Fermi levels at which our DFT code's HSE06 has it lowest of the charges that stayed at the defect, in eV over the valence edge of orthorhombic Hf₀.₅Zr₀.₅O₂ where that layer comes nearest, in a gap of 5.57 eV": [4.09, 5.05], "place": "5.9 Å into the orthorhombic Hf₀.₅Zr₀.₅O₂ from interface 1", "atoms_with_a_hole": [{"atom": "Zr32", "which": "2.1 Å from the defect's centre", "place": "4.1 Å into the orthorhombic Hf₀.₅Zr₀.₅O₂ from interface 1", "bonds_angstrom": {"O94": 1.994, "O77": 2.143, "O90": 2.15, "O107": 2.178, "O120": 2.25, "O66": 2.258}, "iao_charge": 1.37, "Zr 3d shift, eV": {"HSE06": -0.93, "r²SCAN": -0.83, "PBEsol": -0.71}, "parts_of_PBEsol's_shift_eV": {"initial_state": -0.21, "final_state": -0.5}, "change_eV": {"HSE06": -0.99, "r²SCAN": -0.89, "PBEsol": -0.75}, "parts_of_PBEsol's_change_eV": {"initial_state": -0.25, "final_state": -0.5}, "size_check_eV": 0.0}, {"atom": "Hf27", "which": "2.1 Å from the defect's centre", "place": "6.4 Å into the orthorhombic Hf₀.₅Zr₀.₅O₂ from interface 1", "bonds_angstrom": {"O54": 2.028, "O67": 2.132, "O69": 2.139, "O81": 2.144, "O77": 2.192, "O78": 2.218}, "iao_charge": 1.32, "Hf 4f shift, eV": {"HSE06": -0.62, "r²SCAN": -0.61, "PBEsol": -0.5}, "parts_of_PBEsol's_shift_eV": {"initial_state": -0.05, "final_state": -0.45}, "change_eV": {"HSE06": -0.67, "r²SCAN": -0.65, "PBEsol": -0.54}, "parts_of_PBEsol's_change_eV": {"initial_state": -0.1, "final_state": -0.44}, "size_check_eV": 0.0}, {"atom": "O77", "which": "2.4 Å from the defect's centre", "place": "5.1 Å into the orthorhombic Hf₀.₅Zr₀.₅O₂ from interface 1", "bonds_angstrom": {"Hf36": 2.117, "Zr32": 2.143, "Hf27": 2.192, "Zr21": 2.286}, "iao_charge": -0.78, "O 1s shift, eV": {"HSE06": 0.27, "r²SCAN": 0.25, "PBEsol": 0.27}, "parts_of_PBEsol's_shift_eV": {"initial_state": 0.34, "final_state": -0.07}, "change_eV": {"HSE06": 0.03, "r²SCAN": 0.04, "PBEsol": 0.05}, "parts_of_PBEsol's_change_eV": {"initial_state": 0.14, "final_state": -0.09}, "size_check_eV": 0.0}], "near_atoms_angstrom": {"Zr23": [-1.83, 0.1, -0.8], "Zr32": [0.49, -1.03, 1.79], "Hf27": [1.69, 1.19, -0.52], "O77": [2.27, -0.51, 0.73], "O86": [-0.55, 0.3, -2.55], "O94": [-0.73, 0.37, 2.53], "O69": [2.05, -0.42, -1.89], "O81": [1.1, 2.33, 1.2], "O73": [-2.15, 1.72, 0.74], "O90": [-1.19, -2.29, 1.31], "O52": [-1.74, -1.97, -1.39], "O54": [0.53, 2.59, -1.43], "O66": [1.21, -2.82, 0.62], "Hf38": [-0.71, 2.46, 2.15], "O70": [-3.28, -0.58, 0.58], "Hf28": [-0.56, -3.34, -0.44], "O74": [0.88, -2.69, -2.05]}, "PBEsol's initial-state changes of the near atoms' lines, with no hole, eV": {"Zr23 3d": 0.07, "Zr32 3d": -0.25, "Hf27 4f": -0.1, "O77 1s": 0.14, "O86 1s": 0.15, "O94 1s": 0.16, "O69 1s": 0.02, "O81 1s": 0.06, "O73 1s": 0.09, "O90 1s": 0.09, "O52 1s": 0.03, "O54 1s": 0.01, "O66 1s": 0.0, "Hf38 4f": -0.02, "O70 1s": 0.02, "Hf28 4f": -0.07, "O74 1s": 0.02}}, {"charge": "−2", "net_spin_moment_mu_B": 0, "Fermi levels at which our DFT code's HSE06 has it lowest of the charges that stayed at the defect, in eV over the valence edge of orthorhombic Hf₀.₅Zr₀.₅O₂ where that layer comes nearest, in a gap of 5.57 eV": [5.15, 5.57], "place": "5.9 Å into the orthorhombic Hf₀.₅Zr₀.₅O₂ from interface 1", "atoms_with_a_hole": [{"atom": "Zr32", "which": "2.0 Å from the defect's centre", "place": "4.2 Å into the orthorhombic Hf₀.₅Zr₀.₅O₂ from interface 1", "bonds_angstrom": {"O94": 2.044, "O77": 2.152, "O90": 2.172, "O66": 2.254, "O107": 2.324, "O120": 2.428, "Zr23": 3.28}, "iao_charge": 1.14, "Zr 3d shift, eV": {"HSE06": -2.55, "r²SCAN": -2.27, "PBEsol": -1.96}, "parts_of_PBEsol's_shift_eV": {"initial_state": -1.05, "final_state": -0.91}, "change_eV": {"HSE06": -2.61, "r²SCAN": -2.33, "PBEsol": -2.01}, "parts_of_PBEsol's_change_eV": {"initial_state": -1.09, "final_state": -0.92}, "size_check_eV": 0.0}, {"atom": "Hf27", "which": "2.1 Å from the defect's centre", "place": "6.3 Å into the orthorhombic Hf₀.₅Zr₀.₅O₂ from interface 1", "bonds_angstrom": {"O54": 2.019, "O81": 2.132, "O67": 2.157, "O69": 2.197, "O77": 2.199, "O78": 2.341}, "iao_charge": 1.27, "Hf 4f shift, eV": {"HSE06": -1.12, "r²SCAN": -1.09, "PBEsol": -0.92}, "parts_of_PBEsol's_shift_eV": {"initial_state": -0.33, "final_state": -0.59}, "change_eV": {"HSE06": -1.16, "r²SCAN": -1.13, "PBEsol": -0.95}, "parts_of_PBEsol's_change_eV": {"initial_state": -0.38, "final_state": -0.57}, "size_check_eV": 0.01}, {"atom": "O77", "which": "2.4 Å from the defect's centre", "place": "5.2 Å into the orthorhombic Hf₀.₅Zr₀.₅O₂ from interface 1", "bonds_angstrom": {"Hf36": 2.119, "Zr32": 2.152, "Hf27": 2.199, "Zr21": 2.209}, "iao_charge": -0.77, "O 1s shift, eV": {"HSE06": -0.05, "r²SCAN": -0.03, "PBEsol": 0.03}, "parts_of_PBEsol's_shift_eV": {"initial_state": 0.09, "final_state": -0.06}, "change_eV": {"HSE06": -0.28, "r²SCAN": -0.24, "PBEsol": -0.19}, "parts_of_PBEsol's_change_eV": {"initial_state": -0.11, "final_state": -0.08}, "size_check_eV": -0.01}], "near_atoms_angstrom": {"Zr23": [-1.65, -0.02, -0.71], "Zr32": [0.42, -1.04, 1.62], "Hf27": [1.61, 1.22, -0.47], "O77": [2.29, -0.53, 0.69], "O86": [-0.52, 0.29, -2.52], "O94": [-0.84, 0.29, 2.53], "O69": [2.05, -0.38, -1.91], "O73": [-2.23, 1.75, 0.79], "O81": [1.14, 2.45, 1.2], "O90": [-1.22, -2.44, 1.4], "O52": [-1.84, -2.05, -1.4], "O54": [0.61, 2.65, -1.49], "Hf38": [-0.7, 2.37, 2.08], "O66": [1.29, -2.89, 0.68], "Hf28": [-0.55, -3.27, -0.42], "O70": [-3.26, -0.62, 0.62], "Zr21": [2.63, -2.12, -0.8]}, "PBEsol's initial-state changes of the near atoms' lines, with no hole, eV": {"Zr23 3d": -0.67, "Zr32 3d": -1.09, "Hf27 4f": -0.38, "O77 1s": -0.11, "O86 1s": 0.02, "O94 1s": -0.13, "O69 1s": -0.31, "O73 1s": -0.3, "O81 1s": -0.15, "O90 1s": -0.14, "O52 1s": -0.19, "O54 1s": -0.22, "Hf38 4f": -0.29, "O66 1s": -0.31, "Hf28 4f": -0.64, "O70 1s": -0.32, "Zr21 3d": -0.35}}], "agreement_of_the_functionals_on_the_changes": {"margin": 0.1, "all methods": {"on_each_atom's_sign": {"agree": 8, "disagree": 0, "too_close_to_tell": 1}, "on_each_pair's_order": {"agree": 35, "disagree": 0, "too_close_to_tell": 1}}, "r²SCAN against HSE06": {"on_each_atom's_sign": {"agree": 8, "disagree": 0, "too_close_to_tell": 1}, "on_each_pair's_order": {"agree": 35, "disagree": 0, "too_close_to_tell": 1}, "mean_difference": 0.0411, "mean_absolute_difference_as_percent_of_the_mean_size": 8.6, "mean_absolute_difference_in_changes_between_atoms_as_percent_of_their_mean_size": 9.1}, "PBEsol against HSE06": {"on_each_atom's_sign": {"agree": 8, "disagree": 0, "too_close_to_tell": 1}, "on_each_pair's_order": {"agree": 35, "disagree": 0, "too_close_to_tell": 1}, "mean_difference": 0.116, "mean_absolute_difference_as_percent_of_the_mean_size": 22.3, "mean_absolute_difference_in_changes_between_atoms_as_percent_of_their_mean_size": 21.7}}, "median minutes for one hole on 32 CPUs, with each functional starting from the last one's orbitals": {"PBEsol": 7.1, "r²SCAN": 7.5, "HSE06": 41.4}, "run_times": ["single points of the ground state in VASP, in PBEsol, then r²SCAN, then HSE06, 4 runs (260 to 261 atoms): 4,506 to 6,824 s each on 32 vCPUs (AMD EPYC, Intel Xeon).", "single points with a core hole in VASP, in PBEsol, then r²SCAN, then HSE06, 23 runs (260 to 261 atoms): 2,379 to 7,535 s each on 32 vCPUs (AMD EPYC, Intel Xeon)."]}